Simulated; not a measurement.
{"formula": "GeSb4Te4", "space_group": "P-3m1", "property": "band gap", "method": {"name": "HSE06, without phonons or spin–orbit coupling, but for the values that name the coupling", "program": "dft", "known_error": "In our tests HSE06 closed several narrow gaps, of up to 0.3 eV, and an optical one of 0.75 eV. A zero can also be false where the real crystal has a lower symmetry."}, "notes": ["The calculation keeps the crystal's symmetry, so it could miss a gap that needs orbitals or charges to order, or atoms to pair.", "The change that spin–orbit coupling makes to the gap is from HSE06 made self-consistent with it.", "A gap that the coupling opens usually lies between inverted bands."], "caution": "The crystal's structure or ground state is in some doubt; see the notes after the results.", "values": {"band_gap_eV": 0.0, "band_gap_with_spin_orbit_eV": 0.17}, "structure": {"cell": {"a": 4.278, "c": 17.508}, "sites": [["Ge", "1a", 0, 0, 0], ["Sb", "2d", "1/3", "2/3", 0.2088], ["Sb", "2d", "1/3", "2/3", 0.5439], ["Te", "2c", 0, 0, 0.306], ["Te", "2d", "1/3", "2/3", 0.9049]], "relaxed_in": "r²SCAN+rVV10", "starting_structure": "a calculated one from the Materials Project"}, "ground_state": {"method": "r²SCAN+rVV10", "program": "dft", "energy_above_hull_meV_per_atom": 23, "band_gap_eV": 0.0, "band_gap_with_spin_orbit_eV": 0.0, "magnetic_order": "none"}, "notes_on_the_results": {"notes": ["The valence and conduction bands overlap, by at least 0.06 eV.", "The remaining notes are on the crystal's structure and ground state.", "The ground state's bands, in r²SCAN+rVV10, touch or overlap only slightly, and that functional can close a real gap."]}, "run_times": {"this_property": ["HSE06 single point with band energies (9 atoms, 98 k-points, bands at 10 k-points): 3.8 min on 16 vCPUs (AMD EPYC).", "HSE06+SOC single point with band energies, 3 runs (9 atoms, 98 k-points): from 4.9 min (bands at 3 k-points) to 6.0 min (bands at 10 k-points) on 32 vCPUs (AMD EPYC), summing to 16 min.", "Together these used 9.8 vCPU-hours."]}}